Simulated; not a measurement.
{"material": "amorphous Ti₀.₇Hf₀.₃O₂ on InSb", "family": "amorphous insulators on silicon, germanium and other cubic channels", "design": {"channel": "InSb", "host": "Ti", "guest": "Hf", "share": 0.3, "nitrogen": 0}, "what": "one periodic stack of amorphous Ti₀.₇Hf₀.₃O₂ and InSb(001), with two interfaces", "formula": "Hf18In48Ti42O132Sb40", "method": "A stack is periodic, with two abrupt interfaces on InSb(001), and has no native oxide, interlayer, hydrogen or fixed charge. Both of the channel's faces end in In. The insulator has just enough extra anions to take the electrons of the faces' cut bonds. The insulator was melted and quenched between the faces by the learned potential PET-MAD, with every mass set to 25 u, under restraints that keep the channel whole, its back bonds free of anions, the anions apart and the film unpolarised. Then r²SCAN relaxed it for up to about eight steps at one k-point, with the channel's inner planes held, and lined up the two sides by the potentials at their atoms. The insulator's edges are medians over 6 cells of the glass alone, which PET-MAD quenched and r²SCAN relaxed. They are from PBE0 with 1/ε∞ of exact exchange, in one snapshot of PET-MAD's zero-point and 300 K vibrations. The channel's edges are HSE06's at r²SCAN's lattice, with the valence edge raised as spin–orbit coupling raises r²SCAN's. The code is our DFT code, but for the channel's lattice and spin–orbit shift and the glass's ε∞, which are VASP's.", "check_against_measurements": {"summary": "This method failed its check, against internal photoemission from one group on 12 channels and photoemission from seven groups on silicon. Between channels, a change in the insulator's conduction edge over the channel's valence edge was 0.68 eV off (root mean square), where 0.5 was allowed and predicting no change gives 0.70. A change of insulator was 0.69 eV off for electrons, against 0.64, and 0.87 for holes, against 0.92. Without silica, both were about twice as far off as predicting no change. Against internal photoemission, the conduction edges of insulators other than silica lay 0.5 eV too low on silicon, on average, and 0.5 eV too high on germanium. Barriers for holes were 0.7 eV too high on average, and Al₂O₃'s and HfO₂'s on silicon 0.9 to 2.3 eV too high. Nine of the alloy channels weren't compared, SiGe among them. The channel's gap, which the barrier for electrons subtracts, is unchecked, as are the density, the permittivity and the bonds.", "properties": {}}, "caveats": ["The potential feels no long-range field, and it sets where the ions near the interface end up, and so the interface's dipole. Melting eight pairs again in r²SCAN moved their mean barriers by up to 0.7 eV, and the standard errors leave that out.", "A stack has a gap if r²SCAN gives it over 0.3 eV at its one k-point. The others are averaged in, and the mean is unsound if they are the majority.", "By our own rule, a cell is partly crystallised if its cations' strongest Bragg peak is over half a perfect crystal's. Glassy ones have 0.15 to 0.4 of it, and some lie between.", "The hybrid's gaps of these glasses can miss those of real films by about 2 eV either way. Silica's is 9.9 eV against a measured 8.9 (Afanas'ev and Stesmans, 2000)."], "caution": "Some of these results are doubtful; see the notes after them.", "this_stack": {"electron_barrier_ev": 2.067, "hole_barrier_ev": 2.834, "r2scan_gap_at_one_k_point_ev": 0.976}, "mean_of_all_stacks": {"electron_barrier_ev": 1.978, "hole_barrier_ev": 2.922, "percent_with_a_gap": 100.0}, "partly_crystallised": false, "strongest_bragg_peak_of_the_cations": 0.187, "mean_atom_of_the_channel_faces": {"bonds_to_insulator_anions": 2.312, "bonds_to_insulator_cations": 0.25, "bonds_along_the_face": 0.0, "share_with_under_four_bonds": 0.0}, "largest_force_left_ev_angstrom": 0.491, "quench_ps": 13.8, "structure_from_learned_potential": {"lattice_angstrom": [[13.113, 0.0, 0.0], [0.0, 13.113, 0.0], [0.0, 0.0, 32.514]], "sites_fractional": [["In", 0.9893, 0.97, 0.4859], ["In", 0.2497, 0.2236, 0.5288], ["In", 0.9716, 0.4677, 0.4934], ["In", 0.2548, 0.7005, 0.5276], ["In", 0.512, 0.0039, 0.4995], ["In", 0.7486, 0.23, 0.5161], ["In", 0.4474, 0.4451, 0.5019], ["In", 0.7873, 0.7541, 0.5011], ["Sb", 0.1297, 0.3507, 0.4588], ["Sb", 0.36, 0.1231, 0.4601], ["Sb", 0.1423, 0.8465, 0.4562], ["Sb", 0.3594, 0.6132, 0.4577], ["Sb", 0.6142, 0.3514, 0.46], ["Sb", 0.8686, 0.1279, 0.4537], ["Sb", 0.6252, 0.8583, 0.4559], ["Sb", 0.8698, 0.6158, 0.4455], ["In", 0.9999, 0.2513, 0.4038], ["In", 0.243, 0.9926, 0.4055], ["In", 0.0022, 0.75, 0.4024], ["In", 0.2337, 0.4878, 0.4055], ["In", 0.4896, 0.24, 0.4045], ["In", 0.7435, 0.9946, 0.4051], ["In", 0.4916, 0.7428, 0.4053], ["In", 0.7326, 0.4861, 0.4043], ["Sb", 0.125, 0.125, 0.3529], ["Sb", 0.375, 0.375, 0.3529], ["Sb", 0.125, 0.625, 0.3529], ["Sb", 0.375, 0.875, 0.3529], ["Sb", 0.625, 0.125, 0.3529], ["Sb", 0.875, 0.375, 0.3529], ["Sb", 0.625, 0.625, 0.3529], ["Sb", 0.875, 0.875, 0.3529], ["In", 0.0, 0.0, 0.3025], ["In", 0.25, 0.25, 0.3025], ["In", 0.0, 0.5, 0.3025], ["In", 0.25, 0.75, 0.3025], ["In", 0.5, 0.0, 0.3025], ["In", 0.75, 0.25, 0.3025], ["In", 0.5, 0.5, 0.3025], ["In", 0.75, 0.75, 0.3025], ["Sb", 0.125, 0.375, 0.2521], ["Sb", 0.375, 0.125, 0.2521], ["Sb", 0.125, 0.875, 0.2521], ["Sb", 0.375, 0.625, 0.2521], ["Sb", 0.625, 0.375, 0.2521], ["Sb", 0.875, 0.125, 0.2521], ["Sb", 0.625, 0.875, 0.2521], ["Sb", 0.875, 0.625, 0.2521], ["In", 0.0, 0.25, 0.2017], ["In", 0.25, 0.0, 0.2017], ["In", 0.0, 0.75, 0.2017], ["In", 0.25, 0.5, 0.2017], ["In", 0.5, 0.25, 0.2017], ["In", 0.75, 0.0, 0.2017], ["In", 0.5, 0.75, 0.2017], ["In", 0.75, 0.5, 0.2017], ["Sb", 0.125, 0.125, 0.1512], ["Sb", 0.375, 0.375, 0.1512], ["Sb", 0.125, 0.625, 0.1512], ["Sb", 0.375, 0.875, 0.1512], ["Sb", 0.625, 0.125, 0.1512], ["Sb", 0.875, 0.375, 0.1512], ["Sb", 0.625, 0.625, 0.1512], ["Sb", 0.875, 0.875, 0.1512], ["In", 0.0143, 0.9855, 0.1003], ["In", 0.2583, 0.2461, 0.0993], ["In", 0.996, 0.5064, 0.1018], ["In", 0.2512, 0.7493, 0.0977], ["In", 0.5058, 0.9943, 0.0992], ["In", 0.7514, 0.2487, 0.0992], ["In", 0.5079, 0.492, 0.1007], ["In", 0.7419, 0.756, 0.097], ["Sb", 0.1221, 0.3751, 0.0555], ["Sb", 0.3997, 0.136, 0.0473], ["Sb", 0.1491, 0.8895, 0.0403], ["Sb", 0.3738, 0.6099, 0.0502], ["Sb", 0.6452, 0.3876, 0.0492], ["Sb", 0.883, 0.1104, 0.0534], ["Sb", 0.6237, 0.8817, 0.0427], ["Sb", 0.8881, 0.64, 0.0484], ["In", 0.0352, 0.2143, 0.0099], ["In", 0.2754, 0.0404, 0.9881], ["In", 0.9933, 0.7863, 0.9945], ["In", 0.2422, 0.4875, 0.0008], ["In", 0.5469, 0.2487, 0.9955], ["In", 0.7633, 0.0306, 0.9888], ["In", 0.4683, 0.7578, 0.0006], ["In", 0.8152, 0.4803, 0.9991], ["Ti", 0.5805, 0.606, 0.7488], ["O", 0.1127, 0.8198, 0.6437], ["O", 0.2163, 0.5723, 0.5684], ["O", 0.1929, 0.3455, 0.6037], ["O", 0.7209, 0.6869, 0.8464], ["O", 0.3862, 0.2614, 0.7825], ["O", 0.6498, 0.8494, 0.8724], ["O", 0.6866, 0.1219, 0.6147], ["O", 0.0284, 0.2756, 0.9517], ["O", 0.0822, 0.193, 0.8834], ["O", 0.7323, 0.3879, 0.7256], ["O", 0.9189, 0.8709, 0.8206], ["O", 0.4811, 0.5801, 0.6397], ["O", 0.6616, 0.6493, 0.6985], ["O", 0.521, 0.9064, 0.7075], ["O", 0.5784, 0.5883, 0.8879], ["O", 0.8522, 0.8166, 0.8852], ["O", 0.2081, 0.5748, 0.9498], ["Ti", 0.1039, 0.8731, 0.5873], ["Ti", 0.6212, 0.4697, 0.9215], ["O", 0.2221, 0.2411, 0.8236], ["Ti", 0.8198, 0.3874, 0.8536], ["O", 0.1196, 0.4073, 0.9125], ["Hf", 0.8034, 0.7002, 0.718], ["Hf", 0.8143, 0.6493, 0.6018], ["O", 0.5123, 0.5048, 0.7268], ["O", 0.6753, 0.1647, 0.9764], ["O", 0.9742, 0.6574, 0.6143], ["O", 0.1381, 0.3441, 0.6774], ["O", 0.4455, 0.5067, 0.5639], ["O", 0.565, 0.222, 0.6808], ["O", 0.3203, 0.3684, 0.5308], ["O", 0.7033, 0.4584, 0.8684], ["Hf", 0.0536, 0.4415, 0.7171], ["O", 0.6487, 0.4711, 0.5517], ["O", 0.8684, 0.0885, 0.5748], ["Ti", 0.3577, 0.8991, 0.5876], ["Hf", 0.628, 0.2731, 0.6257], ["O", 0.7358, 0.8539, 0.7132], ["O", 0.7067, 0.7252, 0.9369], ["O", 0.124, 0.7554, 0.5614], ["Ti", 0.2271, 0.512, 0.7885], ["Ti", 0.3915, 0.1865, 0.62], ["O", 0.4741, 0.9628, 0.8737], ["Ti", 0.3463, 0.3001, 0.8319], ["O", 0.5208, 0.2058, 0.5876], ["O", 0.4966, 0.3771, 0.8738], ["Ti", 0.9773, 0.3924, 0.9237], ["O", 0.8305, 0.5709, 0.5487], ["O", 0.0352, 0.4581, 0.5833], ["Hf", 0.9452, 0.1234, 0.8899], ["O", 0.7029, 0.955, 0.9399], ["Ti", 0.4431, 0.6032, 0.8534], ["Ti", 0.7943, 0.808, 0.8257], ["Ti", 0.0203, 0.1127, 0.5767], ["O", 0.8576, 0.1305, 0.8416], ["O", 0.9581, 0.8546, 0.6047], ["O", 0.4705, 0.2544, 0.9371], ["Ti", 0.2058, 0.8684, 0.6872], ["O", 0.8419, 0.5499, 0.7102], ["O", 0.8008, 0.4881, 0.6189], ["Ti", 0.0073, 0.037, 0.6767], ["Hf", 0.2213, 0.4964, 0.8829], ["O", 0.3594, 0.9929, 0.9352], ["O", 0.1721, 0.1601, 0.9779], ["O", 0.3272, 0.7824, 0.9615], ["O", 0.8242, 0.3366, 0.8023], ["O", 0.862, 0.3021, 0.9001], ["O", 0.7638, 0.2786, 0.6597], ["Ti", 0.5333, 0.0436, 0.6898], ["O", 0.3645, 0.3836, 0.7055], ["Hf", 0.854, 0.9215, 0.5725], ["O", 0.8282, 0.734, 0.6555], ["O", 0.3612, 0.7858, 0.5595], ["O", 0.0623, 0.7789, 0.9321], ["O", 0.5428, 0.5797, 0.8094], ["O", 0.2956, 0.3629, 0.9656], ["Ti", 0.0885, 0.0448, 0.7595], ["O", 0.4799, 0.061, 0.6377], ["O", 0.7455, 0.2869, 0.5791], ["O", 0.9245, 0.9175, 0.6782], ["O", 0.3308, 0.6237, 0.8212], ["O", 0.2258, 0.937, 0.5767], ["Ti", 0.5704, 0.6809, 0.6553], ["O", 0.2968, 0.5701, 0.7406], ["O", 0.1014, 0.1806, 0.5436], ["Ti", 0.8306, 0.1775, 0.6192], ["O", 0.869, 0.8665, 0.9744], ["O", 0.9597, 0.739, 0.7126], ["O", 0.1862, 0.6489, 0.8775], ["O", 0.3314, 0.2087, 0.6733], ["O", 0.4479, 0.1852, 0.8612], ["Hf", 0.18, 0.2603, 0.9278], ["O", 0.1425, 0.7986, 0.7292], ["Ti", 0.7728, 0.248, 0.9473], ["Hf", 0.0023, 0.8428, 0.8742], ["O", 0.106, 0.8303, 0.827], ["Ti", 0.4133, 0.8118, 0.6845], ["Ti", 0.5759, 0.0757, 0.5843], ["O", 0.2942, 0.4876, 0.6471], ["O", 0.7091, 0.5163, 0.9549], ["O", 0.0169, 0.9301, 0.7585], ["O", 0.977, 0.4269, 0.6584], ["Hf", 0.0065, 0.7877, 0.7763], ["Ti", 0.0562, 0.3562, 0.6202], ["Ti", 0.9707, 0.7737, 0.6568], ["O", 0.31, 0.1486, 0.5815], ["Ti", 0.9853, 0.5476, 0.8267], ["O", 0.9479, 0.4525, 0.8702], ["O", 0.671, 0.0392, 0.6963], ["O", 0.4739, 0.9761, 0.5638], ["O", 0.1664, 0.4199, 0.7576], ["Hf", 0.8297, 0.4223, 0.6755], ["O", 0.065, 0.0636, 0.625], ["O", 0.7889, 0.7734, 0.5653], ["O", 0.2579, 0.1409, 0.8997], ["Ti", 0.8349, 0.4553, 0.7644], ["O", 0.7074, 0.8993, 0.7998], ["Ti", 0.6759, 0.2591, 0.7248], ["O", 0.6516, 0.6354, 0.6092], ["O", 0.5101, 0.7981, 0.641], ["O", 0.7053, 0.5587, 0.77], ["Ti", 0.193, 0.6636, 0.7229], ["O", 0.9815, 0.6799, 0.8345], ["Ti", 0.6219, 0.8749, 0.7513], ["O", 0.3109, 0.4344, 0.8228], ["Hf", 0.3049, 0.4504, 0.5848], ["Hf", 0.204, 0.7194, 0.9309], ["Hf", 0.3574, 0.9759, 0.7723], ["O", 0.8516, 0.3769, 0.5198], ["O", 0.3247, 0.8469, 0.7989], ["O", 0.7533, 0.9299, 0.6221], ["O", 0.827, 0.3198, 0.9864], ["O", 0.8624, 0.0905, 0.6603], ["O", 0.3721, 0.5279, 0.895], ["O", 0.0699, 0.0852, 0.8142], ["O", 0.0201, 0.9765, 0.5522], ["O", 0.8567, 0.9, 0.5105], ["O", 0.8315, 0.5188, 0.8199], ["O", 0.3288, 0.8999, 0.7187], ["O", 0.8538, 0.1261, 0.9398], ["O", 0.655, 0.3215, 0.9262], ["O", 0.016, 0.1206, 0.7201], ["O", 0.5948, 0.7516, 0.764], ["O", 0.2663, 0.8186, 0.886], ["Ti", 0.5922, 0.9519, 0.8381], ["Hf", 0.4022, 0.8523, 0.9106], ["Ti", 0.4035, 0.3819, 0.9284], ["O", 0.5023, 0.4578, 0.9533], ["Ti", 0.7779, 0.8451, 0.9329], ["O", 0.9175, 0.3714, 0.7275], ["O", 0.103, 0.5805, 0.6995], ["Ti", 0.6086, 0.7292, 0.8985], ["O", 0.5193, 0.9479, 0.7887], ["O", 0.5923, 0.4167, 0.6292], ["Ti", 0.7801, 0.9589, 0.6739], ["O", 0.1563, 0.6591, 0.7814], ["O", 0.5205, 0.7838, 0.9403], ["O", 0.6778, 0.2653, 0.8506], ["O", 0.7349, 0.1727, 0.7615], ["O", 0.9438, 0.4842, 0.9592], ["O", 0.3276, 0.8768, 0.6429], ["O", 0.963, 0.2429, 0.6092], ["Ti", 0.7831, 0.4446, 0.5616], ["Ti", 0.3752, 0.0748, 0.8823], ["O", 0.0009, 0.9844, 0.8927], ["O", 0.381, 0.3287, 0.6172], ["O", 0.2274, 0.0489, 0.7635], ["O", 0.5679, 0.2904, 0.7532], ["O", 0.3036, 0.0392, 0.8369], ["O", 0.632, 0.0875, 0.5331], ["O", 0.8432, 0.74, 0.7769], ["O", 0.1258, 0.5012, 0.8325], ["Hf", 0.2385, 0.7507, 0.8276], ["Hf", 0.3905, 0.5441, 0.6924], ["Ti", 0.5599, 0.2635, 0.884], ["Ti", 0.069, 0.5953, 0.5742], ["Ti", 0.5665, 0.5189, 0.5946], ["Hf", 0.4368, 0.2521, 0.7259], ["O", 0.2929, 0.3391, 0.8901], ["O", 0.4592, 0.7361, 0.8692], ["O", 0.0339, 0.5983, 0.5233], ["O", 0.1348, 0.9832, 0.6937], ["O", 0.4488, 0.0927, 0.7309], ["Ti", 0.7403, 0.1696, 0.8178], ["O", 0.6514, 0.0726, 0.8394], ["Ti", 0.1779, 0.1261, 0.8441], ["O", 0.9755, 0.5128, 0.7712], ["Ti", 0.2756, 0.3427, 0.6629], ["Ti", 0.6817, 0.5657, 0.8298], ["O", 0.4724, 0.6873, 0.7047], ["O", 0.2884, 0.7175, 0.6854]]}, "structure_after_r2scan": {"lattice_angstrom": [[13.113, 0.0, 0.0], [0.0, 13.113, 0.0], [0.0, 0.0, 32.514]], "sites_fractional": [["In", 0.9929, 0.9745, 0.488], ["In", 0.2494, 0.2302, 0.5254], ["In", 0.9725, 0.473, 0.4986], ["In", 0.254, 0.7082, 0.5259], ["In", 0.5161, 0.0072, 0.4989], ["In", 0.7502, 0.2289, 0.5165], ["In", 0.4537, 0.4481, 0.5009], ["In", 0.7867, 0.7616, 0.5009], ["Sb", 0.1279, 0.3568, 0.4605], ["Sb", 0.3633, 0.1232, 0.4596], ["Sb", 0.1427, 0.849, 0.4567], ["Sb", 0.363, 0.6145, 0.4583], ["Sb", 0.6177, 0.3508, 0.4604], ["Sb", 0.8717, 0.1289, 0.4544], ["Sb", 0.6258, 0.8605, 0.4554], ["Sb", 0.8705, 0.6166, 0.448], ["In", 0.0019, 0.2536, 0.4044], ["In", 0.2447, 0.9936, 0.4054], ["In", 0.0021, 0.7491, 0.4032], ["In", 0.2365, 0.4904, 0.4062], ["In", 0.4916, 0.2413, 0.4047], ["In", 0.7463, 0.9967, 0.4051], ["In", 0.4917, 0.742, 0.4053], ["In", 0.7342, 0.4884, 0.4051], ["Sb", 0.125, 0.125, 0.3529], ["Sb", 0.375, 0.375, 0.3529], ["Sb", 0.125, 0.625, 0.3529], ["Sb", 0.375, 0.875, 0.3529], ["Sb", 0.625, 0.125, 0.3529], ["Sb", 0.875, 0.375, 0.3529], ["Sb", 0.625, 0.625, 0.3529], ["Sb", 0.875, 0.875, 0.3529], ["In", 0.0, 0.0, 0.3025], ["In", 0.25, 0.25, 0.3025], ["In", 0.0, 0.5, 0.3025], ["In", 0.25, 0.75, 0.3025], ["In", 0.5, 0.0, 0.3025], ["In", 0.75, 0.25, 0.3025], ["In", 0.5, 0.5, 0.3025], ["In", 0.75, 0.75, 0.3025], ["Sb", 0.125, 0.375, 0.2521], ["Sb", 0.375, 0.125, 0.2521], ["Sb", 0.125, 0.875, 0.2521], ["Sb", 0.375, 0.625, 0.2521], ["Sb", 0.625, 0.375, 0.2521], ["Sb", 0.875, 0.125, 0.2521], ["Sb", 0.625, 0.875, 0.2521], ["Sb", 0.875, 0.625, 0.2521], ["In", 0.0, 0.25, 0.2017], ["In", 0.25, 0.0, 0.2017], ["In", 0.0, 0.75, 0.2017], ["In", 0.25, 0.5, 0.2017], ["In", 0.5, 0.25, 0.2017], ["In", 0.75, 0.0, 0.2017], ["In", 0.5, 0.75, 0.2017], ["In", 0.75, 0.5, 0.2017], ["Sb", 0.125, 0.125, 0.1512], ["Sb", 0.375, 0.375, 0.1512], ["Sb", 0.125, 0.625, 0.1512], ["Sb", 0.375, 0.875, 0.1512], ["Sb", 0.625, 0.125, 0.1512], ["Sb", 0.875, 0.375, 0.1512], ["Sb", 0.625, 0.625, 0.1512], ["Sb", 0.875, 0.875, 0.1512], ["In", 0.0123, 0.989, 0.0998], ["In", 0.2546, 0.2503, 0.0985], ["In", 0.9965, 0.5066, 0.1016], ["In", 0.2527, 0.7504, 0.0975], ["In", 0.5023, 0.9988, 0.0987], ["In", 0.7502, 0.2513, 0.0993], ["In", 0.5061, 0.4948, 0.1006], ["In", 0.7425, 0.7568, 0.0969], ["Sb", 0.1227, 0.381, 0.0516], ["Sb", 0.4005, 0.1453, 0.0459], ["Sb", 0.1569, 0.9001, 0.0411], ["Sb", 0.3808, 0.6195, 0.0481], ["Sb", 0.6469, 0.3945, 0.0494], ["Sb", 0.8867, 0.1191, 0.0526], ["Sb", 0.6258, 0.889, 0.0426], ["Sb", 0.8945, 0.6465, 0.0485], ["In", 0.029, 0.2274, 0.0043], ["In", 0.2768, 0.055, 0.985], ["In", 0.0036, 0.7967, 0.9967], ["In", 0.2488, 0.4981, 0.0001], ["In", 0.5454, 0.2617, 0.9943], ["In", 0.7586, 0.0407, 0.9915], ["In", 0.4727, 0.7712, 0.998], ["In", 0.82, 0.4882, 0.0002], ["Ti", 0.5783, 0.6328, 0.7454], ["O", 0.1139, 0.8243, 0.6461], ["O", 0.2202, 0.5769, 0.5669], ["O", 0.1965, 0.3533, 0.6016], ["O", 0.7323, 0.6965, 0.8464], ["O", 0.3944, 0.2433, 0.7805], ["O", 0.6619, 0.8631, 0.8671], ["O", 0.6881, 0.1216, 0.6155], ["O", 0.0238, 0.2738, 0.943], ["O", 0.0925, 0.2139, 0.8773], ["O", 0.7515, 0.3788, 0.73], ["O", 0.9202, 0.8842, 0.824], ["O", 0.4865, 0.5862, 0.6375], ["O", 0.6614, 0.6662, 0.6952], ["O", 0.5238, 0.9142, 0.7036], ["O", 0.5781, 0.6074, 0.8942], ["O", 0.865, 0.8295, 0.8896], ["O", 0.2136, 0.592, 0.9497], ["Ti", 0.1068, 0.8755, 0.5902], ["Ti", 0.6268, 0.4855, 0.922], ["O", 0.225, 0.2611, 0.8175], ["Ti", 0.8115, 0.3927, 0.8532], ["O", 0.1216, 0.4216, 0.9136], ["Hf", 0.8044, 0.6937, 0.7213], ["Hf", 0.822, 0.6492, 0.6018], ["O", 0.5274, 0.5161, 0.7261], ["O", 0.6752, 0.1767, 0.9772], ["O", 0.9794, 0.6583, 0.613], ["O", 0.1463, 0.3457, 0.6749], ["O", 0.452, 0.5092, 0.5629], ["O", 0.5704, 0.2176, 0.6795], ["O", 0.3256, 0.3729, 0.5291], ["O", 0.7109, 0.4827, 0.8692], ["Hf", 0.0712, 0.4415, 0.715], ["O", 0.6547, 0.4702, 0.5517], ["O", 0.8713, 0.0911, 0.5758], ["Ti", 0.359, 0.9045, 0.5871], ["Hf", 0.631, 0.2765, 0.6252], ["O", 0.7393, 0.8559, 0.7127], ["O", 0.7122, 0.7394, 0.9371], ["O", 0.1278, 0.7587, 0.5638], ["Ti", 0.256, 0.5164, 0.7861], ["Ti", 0.3935, 0.1891, 0.6165], ["O", 0.4823, 0.9789, 0.8718], ["Ti", 0.3549, 0.3069, 0.8267], ["O", 0.5258, 0.2097, 0.5862], ["O", 0.5153, 0.3969, 0.8751], ["Ti", 0.9789, 0.4051, 0.9196], ["O", 0.8406, 0.5663, 0.5494], ["O", 0.0366, 0.4593, 0.5783], ["Hf", 0.9555, 0.151, 0.895], ["O", 0.7159, 0.9666, 0.939], ["Ti", 0.456, 0.616, 0.8543], ["Ti", 0.7913, 0.8269, 0.8271], ["Ti", 0.0229, 0.1159, 0.5774], ["O", 0.862, 0.1319, 0.8484], ["O", 0.961, 0.8562, 0.6064], ["O", 0.4775, 0.2659, 0.9343], ["Ti", 0.2078, 0.8719, 0.6899], ["O", 0.8504, 0.5481, 0.71], ["O", 0.803, 0.4879, 0.6199], ["Ti", 0.0099, 0.0416, 0.6775], ["Hf", 0.228, 0.5157, 0.8889], ["O", 0.3612, 0.0094, 0.9316], ["O", 0.1753, 0.1759, 0.9733], ["O", 0.335, 0.799, 0.9597], ["O", 0.8552, 0.3092, 0.8074], ["O", 0.8629, 0.3157, 0.9004], ["O", 0.7648, 0.2816, 0.6608], ["Ti", 0.5376, 0.0515, 0.6865], ["O", 0.3771, 0.3846, 0.703], ["Hf", 0.8585, 0.9229, 0.5738], ["O", 0.835, 0.7292, 0.6567], ["O", 0.361, 0.7906, 0.5595], ["O", 0.0697, 0.8018, 0.9325], ["O", 0.5536, 0.591, 0.8105], ["O", 0.2983, 0.3802, 0.9601], ["Ti", 0.0937, 0.0557, 0.7577], ["O", 0.4816, 0.0637, 0.6346], ["O", 0.749, 0.2858, 0.5801], ["O", 0.9268, 0.9203, 0.6795], ["O", 0.3385, 0.6309, 0.825], ["O", 0.2272, 0.9408, 0.5763], ["Ti", 0.5731, 0.6915, 0.651], ["O", 0.3146, 0.5806, 0.7374], ["O", 0.1028, 0.1799, 0.5429], ["Ti", 0.8337, 0.1795, 0.6201], ["O", 0.8753, 0.8735, 0.98], ["O", 0.9595, 0.7431, 0.7159], ["O", 0.1839, 0.6621, 0.878], ["O", 0.336, 0.2116, 0.6703], ["O", 0.4573, 0.2058, 0.8591], ["Hf", 0.1861, 0.2746, 0.9235], ["O", 0.1443, 0.802, 0.7321], ["Ti", 0.7758, 0.2578, 0.9499], ["Hf", 0.0082, 0.8727, 0.8769], ["O", 0.1034, 0.8304, 0.8292], ["Ti", 0.4143, 0.8219, 0.6822], ["Ti", 0.5795, 0.0785, 0.5836], ["O", 0.3032, 0.4904, 0.6455], ["O", 0.7141, 0.5281, 0.9566], ["O", 0.0197, 0.942, 0.7599], ["O", 0.9879, 0.4405, 0.6558], ["Hf", 0.999, 0.8006, 0.7775], ["Ti", 0.0594, 0.363, 0.6179], ["Ti", 0.9701, 0.7777, 0.6599], ["O", 0.3123, 0.1537, 0.5776], ["Ti", 0.0162, 0.5362, 0.823], ["O", 0.9456, 0.4648, 0.8659], ["O", 0.6749, 0.0405, 0.7], ["O", 0.4771, 0.9798, 0.5621], ["O", 0.1877, 0.43, 0.7547], ["Hf", 0.8416, 0.4253, 0.6756], ["O", 0.0673, 0.0664, 0.6259], ["O", 0.7961, 0.773, 0.5655], ["O", 0.2674, 0.1618, 0.8953], ["Ti", 0.8638, 0.4028, 0.7653], ["O", 0.7109, 0.9201, 0.797], ["Ti", 0.6857, 0.2519, 0.7236], ["O", 0.6563, 0.6388, 0.6073], ["O", 0.5079, 0.8065, 0.6372], ["O", 0.7091, 0.616, 0.7658], ["Ti", 0.2005, 0.6688, 0.7237], ["O", 0.9887, 0.6646, 0.8188], ["Ti", 0.6255, 0.8932, 0.748], ["O", 0.3571, 0.4363, 0.8088], ["Hf", 0.3091, 0.4566, 0.5828], ["Hf", 0.2084, 0.7383, 0.9303], ["Hf", 0.3614, 0.9881, 0.7717], ["O", 0.8546, 0.3727, 0.5209], ["O", 0.3228, 0.8603, 0.7991], ["O", 0.7583, 0.9297, 0.6233], ["O", 0.8347, 0.3275, 0.9891], ["O", 0.8636, 0.094, 0.6618], ["O", 0.3806, 0.5383, 0.896], ["O", 0.0746, 0.0997, 0.8116], ["O", 0.0211, 0.9781, 0.5539], ["O", 0.8593, 0.9039, 0.5115], ["O", 0.8112, 0.4942, 0.8071], ["O", 0.3319, 0.9085, 0.7189], ["O", 0.858, 0.1407, 0.9434], ["O", 0.6632, 0.3338, 0.9261], ["O", 0.018, 0.1302, 0.7193], ["O", 0.5797, 0.7763, 0.7625], ["O", 0.273, 0.828, 0.8845], ["Ti", 0.5994, 0.9714, 0.8353], ["Hf", 0.4088, 0.8688, 0.9077], ["Ti", 0.4113, 0.397, 0.9253], ["O", 0.508, 0.465, 0.9542], ["Ti", 0.7904, 0.8552, 0.9367], ["O", 0.9392, 0.3534, 0.7198], ["O", 0.1109, 0.5841, 0.7001], ["Ti", 0.6167, 0.746, 0.8979], ["O", 0.5235, 0.9708, 0.7868], ["O", 0.59, 0.4182, 0.6298], ["Ti", 0.7833, 0.9605, 0.6753], ["O", 0.1782, 0.6565, 0.7816], ["O", 0.5287, 0.8074, 0.9384], ["O", 0.6943, 0.2874, 0.849], ["O", 0.7468, 0.1744, 0.7625], ["O", 0.9443, 0.4902, 0.9569], ["O", 0.3273, 0.887, 0.6428], ["O", 0.9657, 0.2473, 0.6096], ["Ti", 0.7876, 0.4423, 0.5625], ["Ti", 0.3841, 0.0929, 0.8799], ["O", 0.0142, 0.0118, 0.8962], ["O", 0.3841, 0.3309, 0.6144], ["O", 0.2331, 0.064, 0.7628], ["O", 0.5776, 0.2906, 0.7506], ["O", 0.3133, 0.0574, 0.8345], ["O", 0.636, 0.0931, 0.5322], ["O", 0.8399, 0.7636, 0.7779], ["O", 0.1547, 0.5007, 0.8329], ["Hf", 0.2403, 0.7575, 0.8266], ["Hf", 0.405, 0.5406, 0.6904], ["Ti", 0.5708, 0.2796, 0.8833], ["Ti", 0.0737, 0.6014, 0.5733], ["Ti", 0.5718, 0.5207, 0.5942], ["Hf", 0.4442, 0.2528, 0.7245], ["O", 0.2989, 0.3597, 0.8838], ["O", 0.4695, 0.7516, 0.8675], ["O", 0.0413, 0.6095, 0.5221], ["O", 0.1343, 0.9882, 0.6963], ["O", 0.4492, 0.0948, 0.726], ["Ti", 0.7564, 0.1795, 0.8194], ["O", 0.6532, 0.0952, 0.8407], ["Ti", 0.1846, 0.145, 0.8385], ["O", 0.9931, 0.4764, 0.7728], ["Ti", 0.2839, 0.3449, 0.6602], ["Ti", 0.695, 0.5802, 0.8231], ["O", 0.473, 0.6944, 0.7014], ["O", 0.2868, 0.7336, 0.6856]]}, "definitions": "The barrier for holes is the channel's valence edge less the insulator's, and that for electrons is the insulator's conduction edge less the channel's. By our own rule, the glass's valence edge passes over one filled level for every 20 anions, which in oxides usually puts it 0.2 to 0.7 eV under the highest, and with nitrogen can put it further. Its conduction edge passes over up to as many empty levels that are spread over fewer than ten atoms.", "notes_on_the_results": {"caveats": ["The channel has next to no gap in this calculation, and any that the real one has would lower the barrier for electrons."]}, "run_times": ["r²SCAN and HSE06 on the channel's crystal in our DFT code (8 atoms): 59 s on 16 vCPUs (AMD EPYC).", "melt, quench and vibrations of the glass with PET-MAD, 6 runs (102 atoms): 1,561 to 2,541 s each on 4 vCPUs (AMD EPYC).", "r²SCAN relaxation of the glass in our DFT code, 6 runs (102 atoms): 176 to 588 s each on 16 vCPUs (AMD EPYC).", "levels of the glass in our DFT code, once with HSE06 and twice with dielectric-dependent PBE0, 6 runs (102 atoms): 340 to 670 s each on 16 vCPUs (AMD EPYC).", "melt and quench of the insulator on the channel with PET-MAD, 10 runs (280 atoms): 1,300 to 1,727 s each on 16 vCPUs (AMD EPYC, Intel Xeon).", "r²SCAN relaxation of the stack in our DFT code, 10 runs (280 atoms): 695 to 1,142 s each on 16 vCPUs (AMD EPYC, Intel Xeon)."]}